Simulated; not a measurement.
{"formula": "SrAgP", "space_group": "P-6m2", "property": "plasma frequency and Fermi velocity", "method": {"name": "r²SCAN", "program": "The DFT code and BoltzTraP2 26.3.1", "known_error": "In our tests on 28 metals, its plasma frequencies missed the measured ones by 13% in the median and were mostly too high, most of all in the magnets Fe and FeSn, at 1.7 and 2.6 times the measured."}, "notes": ["BoltzTraP2 interpolated the bands from 528 irreducible k-points. The sums over the Fermi surface are at 300 K, without spin–orbit coupling. The plasma frequency is Drude's, unscreened. All electrons are taken to have one mean free path λ, which isn't calculated. Correlations that make electrons heavier are left out."], "caution": "Some of these results are doubtful; see the notes after them.", "values": {"plasma_frequency_eV": 1.09, "rms_fermi_velocity_1e5_m_per_s": 3.24, "resistivity_times_mean_free_path_1e-16_ohm_m2": 151, "lowest_plasma_frequency_eV": 0.84, "highest_plasma_frequency_eV": 1.2, "resistivity_times_mean_free_path_along_best_axis_1e-16_ohm_m2": 141, "resistivity_times_mean_free_path_along_worst_axis_1e-16_ohm_m2": 178}, "structure": {"cell": {"a": 4.364, "c": 4.296}, "sites": [["Sr", "1a", 0, 0, 0], ["Ag", "1d", "1/3", "2/3", 0.5], ["P", "1f", "2/3", "1/3", 0.5]], "relaxed_in": "r²SCAN", "starting_structure": "a calculated one from the Alexandria database"}, "ground_state": {"method": "r²SCAN", "program": "dft", "energy_above_hull_meV_per_atom": 45, "magnetic_order": "none"}, "notes_on_the_results": {"notes": ["The plasma frequency is 1.20 eV in the ab plane and 0.84 along c, with a root mean square of 1.09. On their own k-mesh, these sums have 0.10 states per eV and atom at the Fermi level.", "The resistivity times λ is 141 × 10⁻¹⁶ Ω m² in the ab plane and 178 along c, with a harmonic mean of 151.", "In this method it has few carriers, whose number rests on a slight overlap of the bands, so these figures are only rough.", "The remaining notes are on the crystal's structure and ground state.", "The crystal lies 45 meV per atom above another structure of this formula, a measured one (COD 7209350) in space group P6_3/mmc."]}, "run_times": {"this_property": ["r²SCAN single point with band energies, 5 runs (3 atoms, 9×9×9 k-mesh): from 7 s (bands at 320 k-points) to 11 s (bands at 216 k-points) on 4 vCPUs (Intel Xeon), summing to 45 s.", "BoltzTraP2, band interpolation and Boltzmann transport, 3 runs (3 atoms, 3 bands): from 5 s (96 irreducible k-points) to 6 s (528 irreducible k-points) on 4 vCPUs (AMD EPYC), summing to 16 s.", "Together these used 4.1 vCPU-minutes."]}}